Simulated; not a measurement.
{"material": "amorphous SiO₂/largely crystalline HfO₂ with an oxide layer of 50% In and 50% Zr", "family": "dipole layers between amorphous silica and largely crystalline hafnia", "design": {"dopant": "Zr", "codopant": "In", "share": 50}, "added_cations_1e14_per_cm2": {"In": 3.63, "Zr": 3.63}, "method": "Learned potentials made this structure. NEP89 quenched the two films, and PET-MAD relaxed them, and then, with every mass set to 25 u, melted the middle of the stack at 5000 K, held it at 3200 K for 4.5 ps, cooled it to 1400 K in 9 ps and then to 100 K, and relaxed it. r²SCAN at 500 eV (PAW, Γ point, dipole correction) then relaxed it for up to 12 steps, towards 0.12 eV/Å. Atoms tagged 0 stayed where the potentials put them, and those tagged 2 moved as one body. The undoped stacks' and crystalline oxides' values were calculated beforehand in the DFT code, with the same PAW files. A threshold shift is the vacuum step of a blank, which is the same stack with a layer of HfO₂, less this stack's.", "check_against_measurements": "This method missed its check: for six elements, differences between mean shifts were 0.32 V off, where 0.25 was allowed and predicting no change gives 0.44. That supports a large change's direction, and not its size. The other quantities are unchecked. No measured shift was compared for In. No measured shift was compared for Zr.", "limits": "There is no silicon channel, gate metal or fixed charge, and the layer was put at the interface by hand. The potentials have no explicit long-range electrostatics. PET-MAD's energies favour large dipoles more than r²SCAN's do, so it probably exaggerates differences between layers. The slab's free faces can set its gap. The melt's height is fixed by an assumed volume for each oxide, which the added thickness mostly repeats.", "note": "This is one small glass. Its step scatters from glass to glass by 0.6 to 1.2 V, depending on the layer, so only the mean of many is a prediction. A state's shares are as the DFT code divides it among the atoms, and another division would give other shares.", "zero_of_the_shifts": "The blank only adds HfO₂ to HfO₂, which should shift nothing, yet its vacuum step lies 0.26 ± 0.05 V from that of the stack with no layer, for an unknown cause. So the zero of these shifts is unsure by about that much, and those from the blank were mostly more negative than the measured ones. This layer's mean shift is negative from the blank and positive from the stack with no layer, so the calculation doesn't show which way it moves a threshold.", "threshold_shift_of_all_cells_V": {"mean": -0.121, "standard_error": 0.066, "cells": 128, "mean_from_the_stack_with_no_layer": 0.144}, "r2SCAN": {"vacuum_step_hafnia_less_silica_eV": -1.581, "slab_gap_eV": 3.469, "highest_filled_state_shares": {"O": 0.95, "Si": 0.02, "Hf": 0.01, "In": 0.01, "Zr": 0.01}, "lowest_empty_state_shares": {"O": 0.54, "Si": 0.02, "Hf": 0.06, "In": 0.33, "Zr": 0.06}, "threshold_shift_V": 0.807, "largest_force_left_eV_per_angstrom": 0.115, "dopants": {"In": {"effective_coordination_number": 4.71, "oxygen_bond_angstrom": 2.149, "share_of_its_oxygens_on_Si": 0.47, "share_of_its_oxygens_on_Hf": 0.24}, "Zr": {"effective_coordination_number": 4.67, "oxygen_bond_angstrom": 2.053, "share_of_its_oxygens_on_Si": 0.25, "share_of_its_oxygens_on_Hf": 0.44}}, "Si_O_Si_bridges": 43, "oxygens_on_one_Si": 10, "O_O_bonds": 0}, "structure_from_the_learned_potentials": {"cell_angstrom": [10.5, 10.5, 29.0], "elements": "O O O O O O Si O O O O Si O Si O O O O O O Si Si O O O Si O O Si Si O O Si O O O Si Si O O O Si O Si O Si O O O O O Si Si Si O O Si Si O Si O Si O Si O O O Si O O O Si O O O Hf O O O Hf Hf Hf O O O Hf Hf O O O O O O O O O O O Hf O O Hf O Hf O Hf O O Hf Hf O O Hf O O Hf Hf Hf O O O O O Hf Hf Hf O O O O O O Hf O O O Hf Hf O O Hf Hf O O In O Zr In O O O O In Zr O O Zr O Zr O O O In O O O", "tags": "1000110101101101010001000110101111010011010010111001100011011011001000101211222212112122121222211111122121122121211221122221211112122112111222121111111111111111111111", "positions_angstrom": [[2.166, 4.511, 11.775], [0.661, 9.747, 8.108], [6.392, 0.08, 5.844], [7.056, 6.276, 7.733], [6.869, 0.054, 10.848], [6.685, 4.563, 9.833], [3.548, 4.322, 8.355], [0.467, 7.952, 12.489], [1.014, 5.761, 5.486], [1.586, 9.313, 10.559], [8.368, 8.056, 12.87], [2.032, 4.522, 5.784], [6.558, 6.14, 12.075], [6.464, 9.299, 9.815], [0.21, 8.219, 5.99], [8.919, 2.186, 9.446], [8.786, 9.761, 6.833], [3.406, 5.406, 9.569], [6.623, 9.384, 8.258], [3.448, 2.837, 9.003], [7.683, 5.137, 8.664], [7.044, 7.666, 12.039], [4.848, 4.446, 7.386], [6.923, 8.059, 5.908], [3.56, 4.6, 5.133], [10.431, 5.551, 9.258], [7.814, 4.019, 15.104], [0.083, 6.417, 7.897], [1.522, 10.361, 9.354], [8.781, 2.547, 7.858], [7.22, 8.011, 10.445], [4.894, 4.05, 11.658], [1.89, 8.474, 11.913], [2.555, 9.466, 13.039], [0.452, 0.403, 5.73], [10.497, 2.892, 11.625], [10.4, 6.648, 6.287], [6.131, 1.59, 6.411], [0.344, 3.961, 9.304], [9.89, 7.518, 14.886], [1.228, 3.154, 5.336], [1.24, 3.4, 12.548], [7.602, 1.926, 6.97], [0.953, 1.858, 6.296], [0.953, 6.259, 10.264], [5.069, 4.354, 5.779], [8.875, 5.736, 9.642], [5.904, 8.748, 12.654], [7.35, 3.692, 12.426], [2.431, 1.623, 6.906], [10.278, 2.245, 7.351], [10.412, 2.563, 10.05], [5.535, 10.09, 11.718], [3.51, 1.493, 8.098], [5.62, 2.829, 5.459], [5.017, 1.381, 7.564], [9.811, 8.392, 13.526], [7.326, 3.018, 13.925], [8.871, 6.285, 5.8], [6.385, 4.607, 11.478], [0.88, 1.29, 9.783], [7.275, 6.494, 6.142], [8.118, 1.632, 13.867], [2.407, 5.799, 10.817], [2.263, 4.556, 7.396], [8.531, 4.134, 7.726], [4.904, 9.339, 10.376], [10.399, 9.663, 6.663], [6.222, 5.468, 5.387], [3.064, 0.186, 8.907], [2.849, 7.163, 11.618], [7.186, 9.444, 6.723], [4.784, 0.548, 12.712], [4.053, 10.157, 23.855], [2.352, 1.342, 18.232], [9.267, 7.778, 19.747], [9.289, 2.511, 21.854], [7.549, 7.717, 23.81], [7.555, 10.16, 23.858], [5.8, 3.758, 23.438], [5.812, 2.753, 19.679], [7.552, 1.1, 22.333], [5.441, 6.864, 18.104], [7.37, 1.297, 20.081], [4.051, 2.464, 23.805], [0.712, 0.067, 18.46], [4.055, 6.345, 22.332], [9.302, 10.481, 22.044], [9.366, 0.97, 18.396], [4.05, 4.908, 23.863], [2.214, 8.486, 15.374], [2.295, 2.504, 21.852], [0.556, 4.904, 23.867], [9.297, 7.758, 21.852], [5.804, 10.482, 22.04], [4.054, 6.545, 20.195], [4.13, 3.892, 19.899], [5.457, 7.951, 15.249], [2.29, 2.727, 19.745], [7.545, 6.694, 20.236], [10.029, 7.076, 18.009], [5.805, 9.01, 23.43], [5.798, 2.508, 21.85], [4.043, 5.359, 18.481], [7.55, 4.909, 23.867], [9.311, 2.643, 19.612], [9.62, 3.904, 17.832], [0.546, 2.462, 23.808], [9.299, 3.759, 23.442], [5.876, 7.957, 19.726], [5.804, 5.229, 22.048], [4.029, 1.33, 20.217], [7.552, 6.348, 22.338], [5.675, 9.423, 18.04], [5.417, 1.446, 18.065], [2.306, 9.007, 23.43], [0.556, 6.342, 22.335], [7.345, 0.344, 18.082], [3.179, 3.4, 15.488], [2.311, 7.754, 21.846], [7.545, 2.466, 23.81], [4.059, 7.715, 23.803], [9.304, 5.232, 22.055], [2.311, 7.936, 19.755], [4.052, 1.096, 22.33], [0.608, 5.279, 18.483], [0.599, 6.523, 20.227], [7.777, 9.02, 19.224], [0.636, 1.35, 20.19], [0.561, 7.713, 23.802], [7.638, 6.17, 16.827], [2.304, 5.226, 22.045], [9.303, 9.011, 23.435], [0.675, 4.047, 13.908], [7.537, 3.718, 19.295], [0.554, 10.154, 23.861], [7.667, 4.21, 17.067], [3.986, 10.487, 18.652], [2.355, 6.615, 18.216], [2.3, 10.478, 22.041], [0.551, 1.094, 22.335], [2.302, 3.758, 23.438], [0.866, 5.473, 16.381], [5.805, 7.757, 21.846], [4.816, 2.374, 16.182], [0.497, 3.818, 19.949], [1.288, 3.584, 15.704], [4.234, 9.234, 14.326], [2.41, 9.303, 18.235], [4.116, 9.078, 20.088], [5.504, 4.041, 17.565], [0.53, 1.633, 15.668], [4.208, 2.579, 12.846], [0.716, 7.542, 16.296], [3.575, 0.431, 15.512], [7.845, 9.682, 16.447], [6.711, 7.897, 16.653], [0.337, 9.724, 16.62], [1.566, 10.413, 14.962], [7.583, 1.94, 16.801], [10.157, 9.944, 13.984], [0.418, 9.082, 19.786], [9.001, 0.752, 15.447], [2.309, 4.083, 18.14], [5.705, 2.729, 14.321], [2.221, 2.153, 12.941]]}, "structure_after_r2SCAN": {"cell_angstrom": [10.5, 10.5, 29.0], "elements": "O O O O O O Si O O O O Si O Si O O O O O O Si Si O O O Si O O Si Si O O Si O O O Si Si O O O Si O Si O Si O O O O O Si Si Si O O Si Si O Si O Si O Si O O O Si O O O Si O O O Hf O O O Hf Hf Hf O O O Hf Hf O O O O O O O O O O O Hf O O Hf O Hf O Hf O O Hf Hf O O Hf O O Hf Hf Hf O O O O O Hf Hf Hf O O O O O O Hf O O O Hf Hf O O Hf Hf O O In O Zr In O O O O In Zr O O Zr O Zr O O O In O O O", "tags": "1000110101101101010001000110101111010011010010111001100011011011001000101211222212112122121222211111122121122121211221122221211112122112111222121111111111111111111111", "positions_angstrom": [[2.173, 4.529, 11.769], [0.661, 9.747, 8.108], [6.392, 0.08, 5.844], [7.056, 6.276, 7.733], [6.887, -0.119, 10.902], [6.687, 4.501, 9.789], [3.548, 4.322, 8.355], [0.499, 7.752, 12.309], [1.014, 5.761, 5.486], [1.61, 9.317, 10.558], [8.378, 7.91, 12.764], [2.032, 4.522, 5.784], [6.629, 5.953, 12.078], [6.433, 9.204, 9.805], [0.21, 8.219, 5.99], [8.898, 2.173, 9.438], [8.786, 9.761, 6.833], [3.468, 5.399, 9.563], [6.623, 9.384, 8.258], [3.448, 2.837, 9.003], [7.683, 5.137, 8.664], [7.04, 7.486, 11.968], [4.848, 4.446, 7.386], [6.923, 8.059, 5.908], [3.56, 4.6, 5.133], [10.436, 5.533, 9.241], [8.161, 3.571, 14.925], [0.083, 6.417, 7.897], [1.525, 10.366, 9.346], [8.781, 2.547, 7.858], [7.133, 7.853, 10.379], [4.975, 3.896, 11.69], [1.911, 8.382, 11.832], [2.564, 9.257, 13.071], [0.452, 0.403, 5.73], [10.487, 2.904, 11.583], [10.4, 6.648, 6.287], [6.131, 1.59, 6.411], [0.337, 3.945, 9.272], [9.961, 7.022, 14.632], [1.228, 3.154, 5.336], [1.357, 3.249, 12.386], [7.602, 1.926, 6.97], [0.953, 1.858, 6.296], [1.009, 6.234, 10.198], [5.069, 4.354, 5.779], [8.882, 5.722, 9.65], [5.876, 8.536, 12.624], [7.514, 3.512, 12.257], [2.431, 1.623, 6.906], [10.278, 2.245, 7.351], [10.395, 2.549, 10.018], [5.526, 9.95, 11.745], [3.51, 1.493, 8.098], [5.62, 2.829, 5.459], [5.017, 1.381, 7.564], [9.856, 8.06, 13.391], [7.577, 2.705, 13.676], [8.871, 6.285, 5.8], [6.449, 4.441, 11.434], [0.86, 1.279, 9.76], [7.275, 6.494, 6.142], [8.363, 1.317, 13.526], [2.443, 5.766, 10.779], [2.263, 4.556, 7.396], [8.531, 4.134, 7.726], [4.879, 9.268, 10.373], [10.399, 9.663, 6.663], [6.222, 5.468, 5.387], [3.064, 0.186, 8.907], [2.93, 7.126, 11.557], [7.186, 9.444, 6.723], [4.791, 0.367, 12.77], [4.216, 9.497, 23.596], [2.444, 0.686, 17.985], [9.423, 7.117, 19.49], [9.452, 1.85, 21.595], [7.712, 7.056, 23.551], [7.718, 9.499, 23.599], [5.963, 3.098, 23.179], [5.978, 2.107, 19.464], [7.715, 0.439, 22.074], [5.592, 6.254, 17.849], [7.545, 0.645, 19.836], [4.214, 1.804, 23.546], [0.826, -0.586, 18.299], [4.218, 5.684, 22.073], [9.465, 9.82, 21.785], [9.518, 0.41, 18.102], [4.213, 4.247, 23.604], [2.381, 7.828, 15.166], [2.458, 1.844, 21.594], [0.718, 4.244, 23.609], [9.46, 7.098, 21.593], [5.967, 9.821, 21.782], [4.255, 5.898, 19.951], [4.281, 3.245, 19.628], [5.598, 7.26, 15.034], [2.475, 2.068, 19.476], [7.702, 6.058, 19.978], [10.235, 6.453, 17.764], [5.968, 8.349, 23.171], [5.961, 1.847, 21.591], [4.24, 4.734, 18.228], [7.713, 4.248, 23.608], [9.482, 2.042, 19.377], [9.755, 3.339, 17.649], [0.708, 1.802, 23.549], [9.462, 3.098, 23.183], [6.036, 7.325, 19.466], [5.967, 4.568, 21.789], [4.173, 0.663, 19.934], [7.715, 5.687, 22.079], [5.871, 8.798, 17.779], [5.611, 0.826, 17.857], [2.469, 8.346, 23.172], [0.719, 5.681, 22.076], [7.515, -0.27, 17.834], [3.481, 2.62, 15.082], [2.474, 7.093, 21.587], [7.708, 1.805, 23.552], [4.222, 7.054, 23.544], [9.467, 4.571, 21.796], [2.488, 7.296, 19.511], [4.215, 0.435, 22.071], [0.798, 4.657, 18.244], [0.758, 5.864, 19.978], [7.978, 8.379, 18.911], [0.769, 0.71, 19.956], [0.724, 7.052, 23.543], [7.84, 5.643, 16.695], [2.467, 4.566, 21.786], [9.466, 8.35, 23.176], [0.928, 3.647, 13.892], [7.691, 3.085, 19.103], [0.716, 9.493, 23.602], [7.845, 3.692, 16.854], [4.126, 9.846, 18.285], [2.558, 5.953, 18.008], [2.463, 9.818, 21.783], [0.714, 0.434, 22.076], [2.464, 3.097, 23.179], [1.075, 4.882, 16.174], [5.968, 7.096, 21.587], [5.203, 1.724, 15.928], [0.716, 3.172, 19.691], [1.612, 2.976, 15.565], [4.296, 8.586, 14.267], [2.516, 8.659, 18.026], [4.283, 8.438, 19.764], [5.701, 3.452, 17.305], [0.722, 1.117, 15.518], [4.279, 2.415, 12.878], [0.825, 6.899, 16.011], [3.836, -0.302, 15.671], [7.973, 9.161, 16.149], [6.894, 7.343, 16.403], [0.511, 9.072, 16.456], [1.704, 9.86, 14.967], [7.647, 1.378, 16.506], [10.267, 9.551, 13.953], [0.555, 8.427, 19.602], [9.069, 0.38, 15.158], [2.489, 3.402, 17.793], [5.998, 2.418, 14.142], [2.347, 1.985, 12.442]]}, "run_times": ["melt and quench of 2 cells with the learned potential PET-MAD, 64 runs (166 atoms): 2,356 to 4,833 s each on 4 vCPUs (AMD EPYC, Intel Xeon).", "r²SCAN relaxation, 128 runs (166 atoms): 92 to 1,070 s each on 16 vCPUs (AMD EPYC, Intel Xeon).", "HSE06 single point, 4 runs (166 atoms): 469 to 972 s each on 16 vCPUs (AMD EPYC, Intel Xeon)."]}